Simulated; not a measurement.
{"formula": "Fe2Pt3Cu", "space_group": "P4/mmm", "property": "plasma frequency and Fermi velocity", "method": {"name": "r²SCAN", "program": "The DFT code and BoltzTraP2 26.3.1", "known_error": "In our tests on 28 metals, its plasma frequencies missed the measured ones by 13% in the median and were mostly too high, most of all in the magnets Fe and FeSn, at 1.7 and 2.6 times the measured."}, "notes": ["BoltzTraP2 interpolated the bands from 242 irreducible k-points. The sums over the Fermi surface are at 300 K, without spin–orbit coupling. The plasma frequency is Drude's, unscreened. All electrons are taken to have one mean free path λ, which isn't calculated. Correlations that make electrons heavier are left out.", "These are the figures of the magnetic order that is given, and can change much with that order.", "The remaining notes are on the crystal's structure and ground state.", "r²SCAN puts the magnetic metals Cr, Fe and Co too low in energy beside many of their compounds, so one that has been made can seem unstable, most of all where that element is among its competing phases.", "r²SCAN can give a metal moments that are too large, or that the real one lacks, and can choose the wrong order."], "structure": {"cell": {"a": 2.749, "c": 10.928}, "sites": [["Fe", "2g", 0, 0, 0.1696], ["Pt", "1c", 0.5, 0.5, 0], ["Pt", "2h", 0.5, 0.5, 0.3343], ["Cu", "1b", 0, 0, 0.5]], "relaxed_in": "r²SCAN", "starting_structure": "a calculated one from the Alexandria database"}, "values": {"plasma_frequency_eV": 6.69, "rms_fermi_velocity_1e5_m_per_s": 6.3, "resistivity_times_mean_free_path_1e-16_ohm_m2": 8.04, "lowest_plasma_frequency_eV": 6.03, "highest_plasma_frequency_eV": 6.99, "resistivity_times_mean_free_path_along_best_axis_1e-16_ohm_m2": 6.81, "resistivity_times_mean_free_path_along_worst_axis_1e-16_ohm_m2": 12.6, "spin_polarisation_of_current_percent": 35}, "ground_state": {"method": "r²SCAN", "program": "dft", "energy_above_hull_meV_per_atom": 30, "magnetic_order": "ferromagnetic"}, "notes_on_the_results": {"notes": ["The plasma frequency is 6.99 eV in the ab plane and 6.03 along c, with a root mean square of 6.69.", "The resistivity times λ is 6.81 × 10⁻¹⁶ Ω m² in the ab plane and 12.6 along c, with a harmonic mean of 8.04.", "The mean plasma frequency is 5.50 eV for the majority spin and 3.81 eV for the minority spin, which add in squares. In these sums the two spins have 0.15 and 0.45 states per eV and atom, with root-mean-square velocities of 10.4 and 4.14 × 10⁵ m/s. With one relaxation time, the current's spin polarisation is 35%, in favour of the majority spin."]}, "run_times": {"this_property": ["r²SCAN single point with band energies, 3 runs (6 atoms, 1,296 k-points, spin-polarised): from 13 s (bands at 98 k-points) to 25 s (bands at 320 k-points) on 16 vCPUs (AMD EPYC), summing to 55 s.", "BoltzTraP2, band interpolation and Boltzmann transport, 2 runs (6 atoms, 16 bands): 25 s (98 irreducible k-points) and 47 s (242 irreducible k-points) on 4 vCPUs (Intel Xeon).", "Together these used 19 vCPU-minutes."]}}